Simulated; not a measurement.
{"material": "amorphous Tm₀.₇Al₀.₃O₀.₉₁N₀.₃₉ on GaN", "family": "amorphous insulators on GaN and silicon carbide", "design": {"channel": "GaN", "host": "Tm", "guest": "Al", "share": 0.3, "nitrogen": 0.3}, "what": "one periodic stack of amorphous Tm₀.₇Al₀.₃O₀.₉₁N₀.₃₉ and GaN(0001), with two interfaces", "formula": "Al15Ga120Tm35H18N142O51", "method": "Quenched from the melt with the learned potential PET-MAD, and partly relaxed in r²SCAN (our DFT code) with the channel's inner planes held. The barriers use this stack's line-up, HSE06 edges for the channel, and dielectric-dependent PBE0 edges for the vibrating glass. The channel is two mirrored halves, whose backs are capped with hydrogen and face each other across a gap.", "check_against_measurements": {"summary": "Barriers for holes were compared with 18 photoemission values from three groups, mostly of simple oxides on GaN. A change of insulator within one group's values was 0.63 eV off, against 1.03 eV for predicting no change, but among the metal oxides alone it was hardly better than predicting no change. Barriers for electrons failed the same check (1.6 eV off, no better than no change), and oxynitrides, the interface's own dipole and the other properties are unchecked.", "properties": {"barrier for holes": {"bar": "missed, with an error in a change of 0.63 eV, where 0.5 was allowed and predicting no change gives 1.03", "least_change_taken_as_resolved": "0.65 eV"}}, "failed": {"barrier for electrons": "an error in a change of 1.63 eV, against a bar of 0.50 and 1.60 for predicting no change"}}, "known_limit": "Against 12 measured cases on GaN and SiC, ten of this method's conduction edges were within about 0.8 eV, as often high as low. MgO's was about 3 eV too low, and that of an oxide of Al and Ti 1.5 eV too high. So a change in the barrier for electrons between insulators was no better than predicting none. Where our DFT code holds a lanthanide's 4f shell in the core, it uses pslibrary's PAW files with an added f projector. That projector was set by agreement with VASP, so a repeat in VASP isn't wholly independent.", "caveats": ["The learned potential treated Tm as Lu. DFT has Tm with its 4f shell in the core, so the edges leave out any 4f levels.", "By our own rule, a cell is partly crystallised if its cations' strongest Bragg peak is over half a perfect crystal's. Glassy ones have 0.15 to 0.4 of it, and some lie between.", "The hybrid's gaps of these glasses can miss those of real films by about 2 eV either way. Silica's is 9.9 eV against a measured 8.9 (Afanas'ev and Stesmans, 2000), and MgO's barriers on GaN are 2.3 eV for holes and 0.1 for electrons, against a measured 1.2 and 2.8 (Supardan and colleagues, 2019)."], "quench_ps": 13.8, "partly_crystallised": false, "strongest_bragg_peak_of_the_cations": 0.233, "barriers_ev": {"electrons": 1.704, "holes": -0.656}, "r2scan_gap_at_one_k_point_ev": 0.934, "largest_force_left_ev_angstrom": 0.379, "structure_from_learned_potential": {"lattice_angstrom": [[9.567, 5.524, 0.0], [-9.567, 5.524, 0.0], [0.0, 0.0, 46.117]], "sites_fractional": [["Ga", 0.0046, 0.5084, 0.6082], ["Ga", 0.1698, 0.8351, 0.606], ["Ga", 0.9979, 0.9934, 0.6103], ["Ga", 0.1685, 0.3393, 0.6078], ["Ga", 0.3379, 0.6765, 0.6142], ["Ga", 0.3319, 0.1708, 0.6109], ["Ga", 0.5016, 0.5028, 0.6012], ["Ga", 0.6679, 0.8402, 0.6111], ["Ga", 0.4948, 0.0038, 0.6081], ["Ga", 0.6764, 0.337, 0.6079], ["Ga", 0.8348, 0.6656, 0.6067], ["Ga", 0.8385, 0.1685, 0.6], ["N", 0.1745, 0.6698, 0.5944], ["N", 0.333, 0.0078, 0.5942], ["N", 0.1645, 0.1682, 0.5958], ["N", 0.336, 0.5075, 0.5954], ["N", 0.4998, 0.8379, 0.5956], ["N", 0.5043, 0.3349, 0.5954], ["N", 0.6687, 0.6723, 0.5951], ["N", 0.8363, 0.9998, 0.5941], ["N", 0.6681, 0.1659, 0.5941], ["N", 0.8363, 0.5011, 0.593], ["N", 0.0007, 0.8326, 0.5932], ["N", 0.0024, 0.3388, 0.5937], ["Ga", 0.1687, 0.6673, 0.5523], ["Ga", 0.3331, 0.0011, 0.5519], ["Ga", 0.1661, 0.1659, 0.5529], ["Ga", 0.3322, 0.5021, 0.5518], ["Ga", 0.4991, 0.833, 0.5532], ["Ga", 0.4999, 0.3313, 0.5517], ["Ga", 0.6688, 0.6694, 0.5515], ["Ga", 0.8338, 0.9976, 0.5513], ["Ga", 0.6649, 0.1658, 0.5509], ["Ga", 0.8342, 0.5003, 0.5514], ["Ga", 0.0006, 0.8337, 0.5515], ["Ga", 0.0019, 0.3359, 0.5508], ["N", 0.0, 0.5, 0.5382], ["N", 0.1667, 0.8333, 0.5382], ["N", 0.0, 0.0, 0.5382], ["N", 0.1667, 0.3333, 0.5382], ["N", 0.3333, 0.6667, 0.5382], ["N", 0.3333, 0.1667, 0.5382], ["N", 0.5, 0.5, 0.5382], ["N", 0.6667, 0.8333, 0.5382], ["N", 0.5, 0.0, 0.5382], ["N", 0.6667, 0.3333, 0.5382], ["N", 0.8333, 0.6667, 0.5382], ["N", 0.8333, 0.1667, 0.5382], ["Ga", 0.0, 0.5, 0.4958], ["Ga", 0.1667, 0.8333, 0.4958], ["Ga", 0.0, 0.0, 0.4958], ["Ga", 0.1667, 0.3333, 0.4958], ["Ga", 0.3333, 0.6667, 0.4958], ["Ga", 0.3333, 0.1667, 0.4958], ["Ga", 0.5, 0.5, 0.4958], ["Ga", 0.6667, 0.8333, 0.4958], ["Ga", 0.5, 0.0, 0.4958], ["Ga", 0.6667, 0.3333, 0.4958], ["Ga", 0.8333, 0.6667, 0.4958], ["Ga", 0.8333, 0.1667, 0.4958], ["N", 0.1667, 0.6667, 0.4819], ["N", 0.3333, 1.0, 0.4819], ["N", 0.1667, 0.1667, 0.4819], ["N", 0.3333, 0.5, 0.4819], ["N", 0.5, 0.8333, 0.4819], ["N", 0.5, 0.3333, 0.4819], ["N", 0.6667, 0.6667, 0.4819], ["N", 0.8333, 1.0, 0.4819], ["N", 0.6667, 0.1667, 0.4819], ["N", 0.8333, 0.5, 0.4819], ["N", 0.0, 0.8333, 0.4819], ["N", 1.0, 0.3333, 0.4819], ["Ga", 0.1667, 0.6667, 0.4395], ["Ga", 0.3333, 1.0, 0.4395], ["Ga", 0.1667, 0.1667, 0.4395], ["Ga", 0.3333, 0.5, 0.4395], ["Ga", 0.5, 0.8333, 0.4395], ["Ga", 0.5, 0.3333, 0.4395], ["Ga", 0.6667, 0.6667, 0.4395], ["Ga", 0.8333, 1.0, 0.4395], ["Ga", 0.6667, 0.1667, 0.4395], ["Ga", 0.8333, 0.5, 0.4395], ["Ga", 0.0, 0.8333, 0.4395], ["Ga", 1.0, 0.3333, 0.4395], ["N", 0.0, 0.5, 0.4256], ["N", 0.1667, 0.8333, 0.4256], ["N", 0.0, 0.0, 0.4256], ["N", 0.1667, 0.3333, 0.4256], ["N", 0.3333, 0.6667, 0.4256], ["N", 0.3333, 0.1667, 0.4256], ["N", 0.5, 0.5, 0.4256], ["N", 0.6667, 0.8333, 0.4256], ["N", 0.5, 0.0, 0.4256], ["N", 0.6667, 0.3333, 0.4256], ["N", 0.8333, 0.6667, 0.4256], ["N", 0.8333, 0.1667, 0.4256], ["Ga", 0.0, 0.5, 0.3831], ["Ga", 0.1667, 0.8333, 0.3831], ["Ga", 0.0, 0.0, 0.3831], ["Ga", 0.1667, 0.3333, 0.3831], ["Ga", 0.3333, 0.6667, 0.3831], ["Ga", 0.3333, 0.1667, 0.3831], ["Ga", 0.5, 0.5, 0.3831], ["Ga", 0.6667, 0.8333, 0.3831], ["Ga", 0.5, 0.0, 0.3831], ["Ga", 0.6667, 0.3333, 0.3831], ["Ga", 0.8333, 0.6667, 0.3831], ["Ga", 0.8333, 0.1667, 0.3831], ["N", 0.1667, 0.6667, 0.3693], ["N", 0.3333, 1.0, 0.3693], ["N", 0.1667, 0.1667, 0.3693], ["N", 0.3333, 0.5, 0.3693], ["N", 0.5, 0.8333, 0.3693], ["N", 0.5, 0.3333, 0.3693], ["N", 0.6667, 0.6667, 0.3693], ["N", 0.8333, 1.0, 0.3693], ["N", 0.6667, 0.1667, 0.3693], ["N", 0.8333, 0.5, 0.3693], ["N", 0.0, 0.8333, 0.3693], ["N", 1.0, 0.3333, 0.3693], ["H", 0.3333, 1.0, 0.3471], ["H", 0.1667, 0.1667, 0.3471], ["H", 0.3333, 0.5, 0.3471], ["H", 0.5, 0.8333, 0.3471], ["H", 0.6667, 0.6667, 0.3471], ["H", 0.6667, 0.1667, 0.3471], ["H", 0.8333, 0.5, 0.3471], ["H", 0.0, 0.8333, 0.3471], ["H", 1.0, 0.3333, 0.3471], ["Ga", 0.9953, 0.4973, 0.9988], ["Ga", 0.1653, 0.8285, 0.9967], ["Ga", 0.9955, 0.9967, 0.0071], ["Ga", 0.1631, 0.3316, 0.9994], ["Ga", 0.3269, 0.6673, 0.002], ["Ga", 0.3348, 0.1668, 0.9982], ["Ga", 0.4971, 0.5026, 0.9986], ["Ga", 0.6596, 0.8347, 0.0023], ["Ga", 0.4979, 0.0005, 0.0017], ["Ga", 0.6666, 0.3341, 0.0008], ["Ga", 0.8406, 0.6666, 0.0007], ["Ga", 0.8341, 0.1707, 0.001], ["N", 0.1589, 0.6652, 0.0142], ["N", 0.3283, 0.9981, 0.0124], ["N", 0.1665, 0.1647, 0.0132], ["N", 0.3304, 0.4986, 0.0131], ["N", 0.4947, 0.8329, 0.0155], ["N", 0.4971, 0.3351, 0.0126], ["N", 0.6674, 0.6682, 0.0124], ["N", 0.8303, 0.0, 0.0145], ["N", 0.6657, 0.1675, 0.0146], ["N", 0.8318, 0.4976, 0.0152], ["N", 0.0054, 0.8356, 0.0142], ["N", 0.0001, 0.334, 0.0142], ["Ga", 0.1648, 0.6665, 0.0563], ["Ga", 0.3317, 0.9992, 0.0556], ["Ga", 0.1687, 0.1682, 0.0568], ["Ga", 0.3333, 0.4998, 0.0561], ["Ga", 0.4989, 0.8333, 0.0574], ["Ga", 0.4999, 0.3338, 0.0558], ["Ga", 0.6667, 0.6661, 0.0559], ["Ga", 0.8319, 0.0004, 0.0576], ["Ga", 0.6666, 0.1672, 0.0568], ["Ga", 0.8337, 0.4992, 0.0568], ["Ga", 0.0014, 0.8319, 0.0571], ["Ga", 0.0004, 0.3344, 0.0564], ["N", 0.0, 0.5, 0.0702], ["N", 0.1667, 0.8333, 0.0702], ["N", 0.0, 0.0, 0.0702], ["N", 0.1667, 0.3333, 0.0702], ["N", 0.3333, 0.6667, 0.0702], ["N", 0.3333, 0.1667, 0.0702], ["N", 0.5, 0.5, 0.0702], ["N", 0.6667, 0.8333, 0.0702], ["N", 0.5, 0.0, 0.0702], ["N", 0.6667, 0.3333, 0.0702], ["N", 0.8333, 0.6667, 0.0702], ["N", 0.8333, 0.1667, 0.0702], ["Ga", 0.0, 0.5, 0.1126], ["Ga", 0.1667, 0.8333, 0.1126], ["Ga", 0.0, 0.0, 0.1126], ["Ga", 0.1667, 0.3333, 0.1126], ["Ga", 0.3333, 0.6667, 0.1126], ["Ga", 0.3333, 0.1667, 0.1126], ["Ga", 0.5, 0.5, 0.1126], ["Ga", 0.6667, 0.8333, 0.1126], ["Ga", 0.5, 0.0, 0.1126], ["Ga", 0.6667, 0.3333, 0.1126], ["Ga", 0.8333, 0.6667, 0.1126], ["Ga", 0.8333, 0.1667, 0.1126], ["N", 0.1667, 0.6667, 0.1265], ["N", 0.3333, 1.0, 0.1265], ["N", 0.1667, 0.1667, 0.1265], ["N", 0.3333, 0.5, 0.1265], ["N", 0.5, 0.8333, 0.1265], ["N", 0.5, 0.3333, 0.1265], ["N", 0.6667, 0.6667, 0.1265], ["N", 0.8333, 1.0, 0.1265], ["N", 0.6667, 0.1667, 0.1265], ["N", 0.8333, 0.5, 0.1265], ["N", 0.0, 0.8333, 0.1265], ["N", 1.0, 0.3333, 0.1265], ["Ga", 0.1667, 0.6667, 0.169], ["Ga", 0.3333, 1.0, 0.169], ["Ga", 0.1667, 0.1667, 0.169], ["Ga", 0.3333, 0.5, 0.169], ["Ga", 0.5, 0.8333, 0.169], ["Ga", 0.5, 0.3333, 0.169], ["Ga", 0.6667, 0.6667, 0.169], ["Ga", 0.8333, 1.0, 0.169], ["Ga", 0.6667, 0.1667, 0.169], ["Ga", 0.8333, 0.5, 0.169], ["Ga", 0.0, 0.8333, 0.169], ["Ga", 1.0, 0.3333, 0.169], ["N", 0.0, 0.5, 0.1828], ["N", 0.1667, 0.8333, 0.1828], ["N", 0.0, 0.0, 0.1828], ["N", 0.1667, 0.3333, 0.1828], ["N", 0.3333, 0.6667, 0.1828], ["N", 0.3333, 0.1667, 0.1828], ["N", 0.5, 0.5, 0.1828], ["N", 0.6667, 0.8333, 0.1828], ["N", 0.5, 0.0, 0.1828], ["N", 0.6667, 0.3333, 0.1828], ["N", 0.8333, 0.6667, 0.1828], ["N", 0.8333, 0.1667, 0.1828], ["Ga", 0.0, 0.5, 0.2253], ["Ga", 0.1667, 0.8333, 0.2253], ["Ga", 0.0, 0.0, 0.2253], ["Ga", 0.1667, 0.3333, 0.2253], ["Ga", 0.3333, 0.6667, 0.2253], ["Ga", 0.3333, 0.1667, 0.2253], ["Ga", 0.5, 0.5, 0.2253], ["Ga", 0.6667, 0.8333, 0.2253], ["Ga", 0.5, 0.0, 0.2253], ["Ga", 0.6667, 0.3333, 0.2253], ["Ga", 0.8333, 0.6667, 0.2253], ["Ga", 0.8333, 0.1667, 0.2253], ["N", 0.1667, 0.6667, 0.2391], ["N", 0.3333, 1.0, 0.2391], ["N", 0.1667, 0.1667, 0.2391], ["N", 0.3333, 0.5, 0.2391], ["N", 0.5, 0.8333, 0.2391], ["N", 0.5, 0.3333, 0.2391], ["N", 0.6667, 0.6667, 0.2391], ["N", 0.8333, 1.0, 0.2391], ["N", 0.6667, 0.1667, 0.2391], ["N", 0.8333, 0.5, 0.2391], ["N", 0.0, 0.8333, 0.2391], ["N", 1.0, 0.3333, 0.2391], ["H", 0.3333, 1.0, 0.2613], ["H", 0.1667, 0.1667, 0.2613], ["H", 0.3333, 0.5, 0.2613], ["H", 0.5, 0.8333, 0.2613], ["H", 0.6667, 0.6667, 0.2613], ["H", 0.6667, 0.1667, 0.2613], ["H", 0.8333, 0.5, 0.2613], ["H", 0.0, 0.8333, 0.2613], ["H", 1.0, 0.3333, 0.2613], ["O", 0.9313, 0.8436, 0.881], ["Tm", 0.1347, 0.0323, 0.8667], ["N", 0.3367, 0.1736, 0.8476], ["Tm", 0.079, 0.8345, 0.7368], ["N", 0.869, 0.671, 0.9613], ["O", 0.168, 0.8346, 0.6464], ["N", 0.4897, 0.9125, 0.827], ["O", 0.141, 0.4227, 0.8537], ["O", 0.3379, 0.1721, 0.9572], ["Tm", 0.8447, 0.496, 0.6758], ["Tm", 0.6815, 0.061, 0.666], ["O", 0.515, 0.0106, 0.9618], ["N", 0.6754, 0.0298, 0.9096], ["N", 0.7898, 0.3292, 0.7724], ["O", 0.061, 0.6492, 0.9047], ["O", 0.2298, 0.7746, 0.719], ["Tm", 0.2998, 0.4549, 0.7663], ["O", 0.8543, 0.6592, 0.6461], ["O", 0.5155, 0.904, 0.6938], ["O", 0.3352, 0.2018, 0.6505], ["Tm", 0.073, 0.5291, 0.7419], ["Al", 0.4506, 0.9693, 0.7924], ["Tm", 0.7082, 0.7019, 0.9446], ["O", 0.823, 0.1537, 0.961], ["Tm", 0.4219, 0.6551, 0.9293], ["O", 0.1903, 0.9972, 0.9102], ["Tm", 0.9948, 0.3225, 0.9331], ["Al", 0.6138, 0.6174, 0.7977], ["Tm", 0.5167, 0.3482, 0.9327], ["Al", 0.8285, 0.5035, 0.9457], ["Tm", 0.8235, 0.8809, 0.6871], ["N", 0.6603, 0.5021, 0.7773], ["Tm", 0.5551, 0.8825, 0.8715], ["Tm", 0.6162, 0.1542, 0.745], ["Al", 0.3066, 0.1749, 0.7295], ["O", 0.4057, 0.6671, 0.8589], ["Al", 0.8655, 0.2447, 0.7076], ["N", 0.4947, 0.1683, 0.7866], ["O", 0.7466, 0.7913, 0.8009], ["N", 0.0742, 0.3572, 0.7706], ["O", 0.5037, 0.5269, 0.9567], ["O", 0.3444, 0.3219, 0.7962], ["Tm", 0.3255, 0.8849, 0.6782], ["Tm", 0.6265, 0.5879, 0.8751], ["O", 0.8918, 0.0655, 0.7836], ["O", 0.7895, 0.997, 0.8581], ["O", 0.1907, 0.2102, 0.7104], ["Tm", 0.125, 0.168, 0.6675], ["Al", 0.6642, 0.0089, 0.9483], ["N", 0.3466, 0.6894, 0.6559], ["O", 0.2639, 0.8967, 0.7896], ["O", 0.3946, 0.1036, 0.7106], ["N", 0.8648, 0.3271, 0.8939], ["N", 0.986, 0.4899, 0.9574], ["Al", 0.3645, 0.7245, 0.8254], ["Al", 0.4983, 0.3337, 0.7784], ["O", 0.3079, 0.6771, 0.9629], ["Al", 0.1498, 0.6356, 0.9418], ["O", 0.2016, 0.5188, 0.9189], ["O", 0.6443, 0.4422, 0.6963], ["O", 0.7036, 0.3272, 0.6468], ["Al", 0.6861, 0.1948, 0.9026], ["Tm", 0.2107, 0.62, 0.8785], ["Tm", 0.2666, 0.0892, 0.8026], ["O", 0.4898, 0.0427, 0.648], ["Tm", 0.1296, 0.1189, 0.9385], ["Tm", 0.7139, 0.8866, 0.7626], ["O", 0.3719, 0.8066, 0.9052], ["Tm", 0.3688, 0.9822, 0.9276], ["N", 0.7427, 0.5375, 0.9117], ["Al", 0.888, 0.2316, 0.7786], ["Al", 0.8314, 0.5111, 0.7811], ["O", 0.6882, 0.204, 0.6992], ["Tm", 0.0136, 0.123, 0.7402], ["Tm", 0.6032, 0.5504, 0.7288], ["O", 0.9724, 0.7719, 0.6957], ["O", 0.2691, 0.5478, 0.7271], ["Tm", 0.8969, 0.9712, 0.8225], ["N", 0.9934, 0.9616, 0.6505], ["N", 0.5165, 0.183, 0.9045], ["O", 0.4258, 0.3449, 0.7432], ["O", 0.1856, 0.6843, 0.8354], ["N", 0.8935, 0.5219, 0.8223], ["N", 0.9717, 0.4322, 0.7036], ["N", 0.5431, 0.943, 0.7611], ["Tm", 0.8281, 0.9477, 0.901], ["O", 0.1738, 0.8135, 0.9549], ["O", 0.8861, 0.9056, 0.7345], ["Tm", 0.0054, 0.795, 0.922], ["O", 0.0304, 0.162, 0.9027], ["O", 0.6761, 0.3552, 0.9606], ["O", 0.5272, 0.6471, 0.7657], ["O", 0.5372, 0.5448, 0.8315], ["O", 0.9302, 0.9316, 0.9413], ["O", 0.1616, 0.3522, 0.6475], ["Tm", 0.4299, 0.7652, 0.7315], ["Tm", 0.1598, 0.5032, 0.6748], ["N", 0.6255, 0.7417, 0.9033], ["N", 0.9924, 0.6565, 0.7652], ["Tm", 0.0682, 0.7467, 0.8095], ["O", 0.0153, 0.5178, 0.6473], ["O", 0.083, 0.1625, 0.8409], ["N", 0.8973, 0.1163, 0.6877], ["O", 0.6517, 0.362, 0.8566], ["O", 0.8244, 0.1508, 0.7416], ["O", 0.1779, 0.0609, 0.7552], ["Tm", 0.3184, 0.3703, 0.8415], ["Al", 0.482, 0.2575, 0.8719], ["O", 0.1366, 0.2902, 0.9605], ["Tm", 0.0704, 0.4652, 0.814], ["Tm", 0.7032, 0.2857, 0.8178], ["Tm", 0.9528, 0.2265, 0.8634], ["O", 0.0683, 0.9265, 0.8241], ["O", 0.6398, 0.8443, 0.9618], ["Tm", 0.8591, 0.502, 0.8757], ["Tm", 0.5217, 0.2449, 0.6751], ["Al", 0.0077, 0.8097, 0.6585], ["N", 0.6736, 0.8676, 0.6507], ["Al", 0.5223, 0.7587, 0.6734], ["N", 0.596, 0.7208, 0.7064], ["O", 0.2968, 0.5836, 0.8003], ["O", 0.878, 0.2489, 0.8205], ["O", 0.4462, 0.3951, 0.8877]]}, "structure_after_r2scan": {"lattice_angstrom": [[9.567, 5.524, 0.0], [-9.567, 5.524, 0.0], [0.0, 0.0, 46.117]], "sites_fractional": [["Ga", 0.0038, 0.5077, 0.609], ["Ga", 0.1688, 0.834, 0.6065], ["Ga", 0.9971, 0.9918, 0.6108], ["Ga", 0.1676, 0.3383, 0.6084], ["Ga", 0.3365, 0.6749, 0.6147], ["Ga", 0.3303, 0.1705, 0.6111], ["Ga", 0.5007, 0.5015, 0.6019], ["Ga", 0.6658, 0.8387, 0.6116], ["Ga", 0.4938, 0.0032, 0.6088], ["Ga", 0.6753, 0.3366, 0.6082], ["Ga", 0.8335, 0.6645, 0.6066], ["Ga", 0.838, 0.1687, 0.6], ["N", 0.1732, 0.669, 0.5945], ["N", 0.3318, 0.007, 0.5943], ["N", 0.1633, 0.1676, 0.5956], ["N", 0.3351, 0.5058, 0.5954], ["N", 0.4986, 0.8376, 0.5956], ["N", 0.5034, 0.334, 0.5951], ["N", 0.6674, 0.671, 0.5949], ["N", 0.8353, 0.9994, 0.5943], ["N", 0.6672, 0.1656, 0.5941], ["N", 0.8359, 0.5001, 0.593], ["N", 0.0002, 0.8316, 0.5931], ["N", 0.0023, 0.339, 0.5938], ["Ga", 0.1686, 0.6672, 0.5528], ["Ga", 0.3329, 0.001, 0.5523], ["Ga", 0.1659, 0.1659, 0.5533], ["Ga", 0.3321, 0.502, 0.5523], ["Ga", 0.4988, 0.833, 0.5536], ["Ga", 0.4998, 0.3314, 0.552], ["Ga", 0.6684, 0.6691, 0.5519], ["Ga", 0.8338, 0.9974, 0.5518], ["Ga", 0.6646, 0.1657, 0.5514], ["Ga", 0.8344, 0.5002, 0.5517], ["Ga", 0.0007, 0.8336, 0.5518], ["Ga", 0.0022, 0.3363, 0.5513], ["N", 0.0, 0.5, 0.5382], ["N", 0.1667, 0.8333, 0.5382], ["N", 0.0, 0.0, 0.5382], ["N", 0.1667, 0.3333, 0.5382], ["N", 0.3333, 0.6667, 0.5382], ["N", 0.3333, 0.1667, 0.5382], ["N", 0.5, 0.5, 0.5382], ["N", 0.6667, 0.8333, 0.5382], ["N", 0.5, 0.0, 0.5382], ["N", 0.6667, 0.3333, 0.5382], ["N", 0.8333, 0.6667, 0.5382], ["N", 0.8333, 0.1667, 0.5382], ["Ga", 0.0, 0.5, 0.4958], ["Ga", 0.1667, 0.8333, 0.4958], ["Ga", 0.0, 0.0, 0.4958], ["Ga", 0.1667, 0.3333, 0.4958], ["Ga", 0.3333, 0.6667, 0.4958], ["Ga", 0.3333, 0.1667, 0.4958], ["Ga", 0.5, 0.5, 0.4958], ["Ga", 0.6667, 0.8333, 0.4958], ["Ga", 0.5, 0.0, 0.4958], ["Ga", 0.6667, 0.3333, 0.4958], ["Ga", 0.8333, 0.6667, 0.4958], ["Ga", 0.8333, 0.1667, 0.4958], ["N", 0.1667, 0.6667, 0.4819], ["N", 0.3333, 1.0, 0.4819], ["N", 0.1667, 0.1667, 0.4819], ["N", 0.3333, 0.5, 0.4819], ["N", 0.5, 0.8333, 0.4819], ["N", 0.5, 0.3333, 0.4819], ["N", 0.6667, 0.6667, 0.4819], ["N", 0.8333, 1.0, 0.4819], ["N", 0.6667, 0.1667, 0.4819], ["N", 0.8333, 0.5, 0.4819], ["N", 0.0, 0.8333, 0.4819], ["N", 1.0, 0.3333, 0.4819], ["Ga", 0.1667, 0.6667, 0.4395], ["Ga", 0.3333, 1.0, 0.4395], ["Ga", 0.1667, 0.1667, 0.4395], ["Ga", 0.3333, 0.5, 0.4395], ["Ga", 0.5, 0.8333, 0.4395], ["Ga", 0.5, 0.3333, 0.4395], ["Ga", 0.6667, 0.6667, 0.4395], ["Ga", 0.8333, 1.0, 0.4395], ["Ga", 0.6667, 0.1667, 0.4395], ["Ga", 0.8333, 0.5, 0.4395], ["Ga", 0.0, 0.8333, 0.4395], ["Ga", 1.0, 0.3333, 0.4395], ["N", 0.0, 0.5, 0.4256], ["N", 0.1667, 0.8333, 0.4256], ["N", 0.0, 0.0, 0.4256], ["N", 0.1667, 0.3333, 0.4256], ["N", 0.3333, 0.6667, 0.4256], ["N", 0.3333, 0.1667, 0.4256], ["N", 0.5, 0.5, 0.4256], ["N", 0.6667, 0.8333, 0.4256], ["N", 0.5, 0.0, 0.4256], ["N", 0.6667, 0.3333, 0.4256], ["N", 0.8333, 0.6667, 0.4256], ["N", 0.8333, 0.1667, 0.4256], ["Ga", 0.0, 0.5, 0.3831], ["Ga", 0.1667, 0.8333, 0.3831], ["Ga", 0.0, 0.0, 0.3831], ["Ga", 0.1667, 0.3333, 0.3831], ["Ga", 0.3333, 0.6667, 0.3831], ["Ga", 0.3333, 0.1667, 0.3831], ["Ga", 0.5, 0.5, 0.3831], ["Ga", 0.6667, 0.8333, 0.3831], ["Ga", 0.5, 0.0, 0.3831], ["Ga", 0.6667, 0.3333, 0.3831], ["Ga", 0.8333, 0.6667, 0.3831], ["Ga", 0.8333, 0.1667, 0.3831], ["N", 0.1667, 0.6667, 0.3693], ["N", 0.3333, 1.0, 0.3693], ["N", 0.1667, 0.1667, 0.3693], ["N", 0.3333, 0.5, 0.3693], ["N", 0.5, 0.8333, 0.3693], ["N", 0.5, 0.3333, 0.3693], ["N", 0.6667, 0.6667, 0.3693], ["N", 0.8333, 1.0, 0.3693], ["N", 0.6667, 0.1667, 0.3693], ["N", 0.8333, 0.5, 0.3693], ["N", 0.0, 0.8333, 0.3693], ["N", 1.0, 0.3333, 0.3693], ["H", 0.3333, 1.0, 0.3471], ["H", 0.1667, 0.1667, 0.3471], ["H", 0.3333, 0.5, 0.3471], ["H", 0.5, 0.8333, 0.3471], ["H", 0.6667, 0.6667, 0.3471], ["H", 0.6667, 0.1667, 0.3471], ["H", 0.8333, 0.5, 0.3471], ["H", 0.0, 0.8333, 0.3471], ["H", 1.0, 0.3333, 0.3471], ["Ga", 0.9961, 0.4964, 0.9991], ["Ga", 0.1666, 0.8277, 0.9978], ["Ga", 0.9945, 0.9912, 0.9978], ["Ga", 0.1637, 0.33, 0.9997], ["Ga", 0.3293, 0.6654, 0.0009], ["Ga", 0.335, 0.1652, 0.9995], ["Ga", 0.4954, 0.4985, 0.9995], ["Ga", 0.6655, 0.836, 0.002], ["Ga", 0.4984, 0.9992, 0.0024], ["Ga", 0.6683, 0.3333, 0.0016], ["Ga", 0.8425, 0.667, 0.001], ["Ga", 0.8343, 0.1671, 0.0014], ["N", 0.1627, 0.664, 0.0142], ["N", 0.3301, 0.9968, 0.0134], ["N", 0.1638, 0.1608, 0.0124], ["N", 0.3307, 0.4975, 0.0136], ["N", 0.4971, 0.8306, 0.015], ["N", 0.4989, 0.3339, 0.0136], ["N", 0.6664, 0.666, 0.0126], ["N", 0.8357, 0.9994, 0.0142], ["N", 0.6666, 0.1662, 0.015], ["N", 0.8334, 0.4977, 0.0156], ["N", 0.0068, 0.8363, 0.0141], ["N", 0.0001, 0.3325, 0.0143], ["Ga", 0.1653, 0.6665, 0.056], ["Ga", 0.3317, 0.999, 0.056], ["Ga", 0.1656, 0.1651, 0.0553], ["Ga", 0.3328, 0.4994, 0.056], ["Ga", 0.4992, 0.8326, 0.0569], ["Ga", 0.4998, 0.3335, 0.0561], ["Ga", 0.6668, 0.6661, 0.0558], ["Ga", 0.8347, 0.0002, 0.0564], ["Ga", 0.6671, 0.1671, 0.0568], ["Ga", 0.834, 0.4998, 0.0568], ["Ga", 0.0019, 0.8347, 0.056], ["Ga", 0.0004, 0.3341, 0.0562], ["N", 0.0, 0.5, 0.0702], ["N", 0.1667, 0.8333, 0.0702], ["N", 0.0, 0.0, 0.0702], ["N", 0.1667, 0.3333, 0.0702], ["N", 0.3333, 0.6667, 0.0702], ["N", 0.3333, 0.1667, 0.0702], ["N", 0.5, 0.5, 0.0702], ["N", 0.6667, 0.8333, 0.0702], ["N", 0.5, 0.0, 0.0702], ["N", 0.6667, 0.3333, 0.0702], ["N", 0.8333, 0.6667, 0.0702], ["N", 0.8333, 0.1667, 0.0702], ["Ga", 0.0, 0.5, 0.1126], ["Ga", 0.1667, 0.8333, 0.1126], ["Ga", 0.0, 0.0, 0.1126], ["Ga", 0.1667, 0.3333, 0.1126], ["Ga", 0.3333, 0.6667, 0.1126], ["Ga", 0.3333, 0.1667, 0.1126], ["Ga", 0.5, 0.5, 0.1126], ["Ga", 0.6667, 0.8333, 0.1126], ["Ga", 0.5, 0.0, 0.1126], ["Ga", 0.6667, 0.3333, 0.1126], ["Ga", 0.8333, 0.6667, 0.1126], ["Ga", 0.8333, 0.1667, 0.1126], ["N", 0.1667, 0.6667, 0.1265], ["N", 0.3333, 1.0, 0.1265], ["N", 0.1667, 0.1667, 0.1265], ["N", 0.3333, 0.5, 0.1265], ["N", 0.5, 0.8333, 0.1265], ["N", 0.5, 0.3333, 0.1265], ["N", 0.6667, 0.6667, 0.1265], ["N", 0.8333, 1.0, 0.1265], ["N", 0.6667, 0.1667, 0.1265], ["N", 0.8333, 0.5, 0.1265], ["N", 0.0, 0.8333, 0.1265], ["N", 1.0, 0.3333, 0.1265], ["Ga", 0.1667, 0.6667, 0.169], ["Ga", 0.3333, 1.0, 0.169], ["Ga", 0.1667, 0.1667, 0.169], ["Ga", 0.3333, 0.5, 0.169], ["Ga", 0.5, 0.8333, 0.169], ["Ga", 0.5, 0.3333, 0.169], ["Ga", 0.6667, 0.6667, 0.169], ["Ga", 0.8333, 1.0, 0.169], ["Ga", 0.6667, 0.1667, 0.169], ["Ga", 0.8333, 0.5, 0.169], ["Ga", 0.0, 0.8333, 0.169], ["Ga", 1.0, 0.3333, 0.169], ["N", 0.0, 0.5, 0.1828], ["N", 0.1667, 0.8333, 0.1828], ["N", 0.0, 0.0, 0.1828], ["N", 0.1667, 0.3333, 0.1828], ["N", 0.3333, 0.6667, 0.1828], ["N", 0.3333, 0.1667, 0.1828], ["N", 0.5, 0.5, 0.1828], ["N", 0.6667, 0.8333, 0.1828], ["N", 0.5, 0.0, 0.1828], ["N", 0.6667, 0.3333, 0.1828], ["N", 0.8333, 0.6667, 0.1828], ["N", 0.8333, 0.1667, 0.1828], ["Ga", 0.0, 0.5, 0.2253], ["Ga", 0.1667, 0.8333, 0.2253], ["Ga", 0.0, 0.0, 0.2253], ["Ga", 0.1667, 0.3333, 0.2253], ["Ga", 0.3333, 0.6667, 0.2253], ["Ga", 0.3333, 0.1667, 0.2253], ["Ga", 0.5, 0.5, 0.2253], ["Ga", 0.6667, 0.8333, 0.2253], ["Ga", 0.5, 0.0, 0.2253], ["Ga", 0.6667, 0.3333, 0.2253], ["Ga", 0.8333, 0.6667, 0.2253], ["Ga", 0.8333, 0.1667, 0.2253], ["N", 0.1667, 0.6667, 0.2391], ["N", 0.3333, 1.0, 0.2391], ["N", 0.1667, 0.1667, 0.2391], ["N", 0.3333, 0.5, 0.2391], ["N", 0.5, 0.8333, 0.2391], ["N", 0.5, 0.3333, 0.2391], ["N", 0.6667, 0.6667, 0.2391], ["N", 0.8333, 1.0, 0.2391], ["N", 0.6667, 0.1667, 0.2391], ["N", 0.8333, 0.5, 0.2391], ["N", 0.0, 0.8333, 0.2391], ["N", 1.0, 0.3333, 0.2391], ["H", 0.3333, 1.0, 0.2613], ["H", 0.1667, 0.1667, 0.2613], ["H", 0.3333, 0.5, 0.2613], ["H", 0.5, 0.8333, 0.2613], ["H", 0.6667, 0.6667, 0.2613], ["H", 0.6667, 0.1667, 0.2613], ["H", 0.8333, 0.5, 0.2613], ["H", 0.0, 0.8333, 0.2613], ["H", 1.0, 0.3333, 0.2613], ["O", 0.9311, 0.8456, 0.8887], ["Tm", 0.1274, 0.0334, 0.8691], ["N", 0.3285, 0.1726, 0.8489], ["Tm", 0.0732, 0.827, 0.7372], ["N", 0.8653, 0.6724, 0.9615], ["O", 0.165, 0.8315, 0.6465], ["N", 0.4844, 0.8856, 0.8272], ["O", 0.125, 0.4143, 0.855], ["O", 0.3491, 0.173, 0.9592], ["Tm", 0.842, 0.4964, 0.6765], ["Tm", 0.6737, 0.0508, 0.6675], ["O", 0.512, 0.0031, 0.9629], ["N", 0.6597, 0.0191, 0.9106], ["N", 0.7949, 0.3286, 0.774], ["O", 0.055, 0.6507, 0.9068], ["O", 0.2217, 0.766, 0.7186], ["Tm", 0.2931, 0.4384, 0.7659], ["O", 0.8509, 0.6575, 0.6456], ["O", 0.5075, 0.8946, 0.6938], ["O", 0.3344, 0.2073, 0.65], ["Tm", 0.0556, 0.5103, 0.7436], ["Al", 0.4458, 0.9556, 0.7942], ["Tm", 0.6897, 0.679, 0.9445], ["O", 0.8194, 0.1529, 0.9614], ["Tm", 0.4006, 0.6164, 0.9262], ["O", 0.1996, 0.0017, 0.9117], ["Tm", 0.9886, 0.3188, 0.9339], ["Al", 0.6075, 0.6081, 0.7979], ["Tm", 0.521, 0.3406, 0.9333], ["Al", 0.8288, 0.5044, 0.9462], ["Tm", 0.817, 0.8685, 0.6883], ["N", 0.6542, 0.4916, 0.7782], ["Tm", 0.5455, 0.8634, 0.8728], ["Tm", 0.6155, 0.148, 0.7471], ["Al", 0.2976, 0.1631, 0.7295], ["O", 0.3909, 0.6407, 0.8617], ["Al", 0.8573, 0.2361, 0.7081], ["N", 0.4944, 0.1591, 0.7889], ["O", 0.7438, 0.7804, 0.8008], ["N", 0.0678, 0.3387, 0.7707], ["O", 0.4923, 0.5109, 0.9577], ["O", 0.3404, 0.3103, 0.7959], ["Tm", 0.32, 0.8859, 0.6797], ["Tm", 0.6148, 0.574, 0.8751], ["O", 0.8821, 0.0534, 0.7839], ["O", 0.7852, 0.982, 0.861], ["O", 0.1866, 0.2093, 0.7118], ["Tm", 0.116, 0.1662, 0.6691], ["Al", 0.6613, 0.0058, 0.9494], ["N", 0.3433, 0.6839, 0.6558], ["O", 0.2604, 0.8907, 0.7915], ["O", 0.3694, 0.0848, 0.7074], ["N", 0.8567, 0.3187, 0.8943], ["N", 0.9855, 0.4908, 0.9581], ["Al", 0.3614, 0.6985, 0.8264], ["Al", 0.4944, 0.3217, 0.7793], ["O", 0.3087, 0.66, 0.9616], ["Al", 0.1503, 0.6323, 0.9419], ["O", 0.182, 0.5056, 0.9174], ["O", 0.6403, 0.4401, 0.6961], ["O", 0.6982, 0.3294, 0.647], ["Al", 0.6794, 0.1863, 0.9026], ["Tm", 0.1953, 0.6151, 0.8781], ["Tm", 0.2614, 0.0822, 0.8044], ["O", 0.4881, 0.0422, 0.6481], ["Tm", 0.158, 0.1431, 0.9383], ["Tm", 0.706, 0.8748, 0.7628], ["O", 0.3596, 0.7904, 0.9051], ["Tm", 0.3731, 0.9734, 0.9272], ["N", 0.731, 0.5251, 0.9131], ["Al", 0.8809, 0.22, 0.7799], ["Al", 0.8271, 0.5068, 0.7829], ["O", 0.6783, 0.1958, 0.7001], ["Tm", 0.0071, 0.1161, 0.7415], ["Tm", 0.6014, 0.5428, 0.7301], ["O", 0.9652, 0.7596, 0.6952], ["O", 0.2562, 0.5375, 0.7277], ["Tm", 0.889, 0.9632, 0.8233], ["N", 0.9923, 0.9593, 0.6507], ["N", 0.5125, 0.1771, 0.9039], ["O", 0.4273, 0.329, 0.7429], ["O", 0.1854, 0.6707, 0.8334], ["N", 0.8887, 0.5166, 0.824], ["N", 0.9616, 0.4231, 0.7039], ["N", 0.5357, 0.9333, 0.7619], ["Tm", 0.818, 0.9417, 0.9039], ["O", 0.1835, 0.8104, 0.9565], ["O", 0.8823, 0.895, 0.7347], ["Tm", 0.0172, 0.8054, 0.927], ["O", 0.0248, 0.1505, 0.9035], ["O", 0.6803, 0.3548, 0.9619], ["O", 0.5188, 0.6365, 0.7661], ["O", 0.5302, 0.5384, 0.8314], ["O", 0.9865, 0.9691, 0.9562], ["O", 0.1563, 0.3499, 0.6477], ["Tm", 0.4204, 0.7552, 0.732], ["Tm", 0.1569, 0.5008, 0.6764], ["N", 0.6152, 0.7302, 0.9037], ["N", 0.9854, 0.651, 0.7661], ["Tm", 0.0638, 0.7407, 0.811], ["O", 0.0126, 0.5157, 0.6479], ["O", 0.0757, 0.1578, 0.8405], ["N", 0.8928, 0.1099, 0.6885], ["O", 0.6423, 0.3689, 0.8576], ["O", 0.8154, 0.1424, 0.7422], ["O", 0.1725, 0.0516, 0.7556], ["Tm", 0.3073, 0.3735, 0.8402], ["Al", 0.4731, 0.2558, 0.8728], ["O", 0.1455, 0.3054, 0.9603], ["Tm", 0.0593, 0.4518, 0.8145], ["Tm", 0.6988, 0.284, 0.8196], ["Tm", 0.9455, 0.2171, 0.8644], ["O", 0.0603, 0.9177, 0.8273], ["O", 0.6635, 0.8525, 0.9614], ["Tm", 0.8506, 0.4971, 0.8774], ["Tm", 0.5171, 0.2417, 0.6755], ["Al", 0.0042, 0.8058, 0.6585], ["N", 0.6682, 0.8588, 0.651], ["Al", 0.5163, 0.7501, 0.6738], ["N", 0.59, 0.7134, 0.707], ["O", 0.2917, 0.5447, 0.8046], ["O", 0.8662, 0.2336, 0.8214], ["O", 0.4353, 0.3901, 0.891]]}, "definitions": "The barrier for holes is the channel's valence edge less the insulator's, and that for electrons is the insulator's conduction edge less the channel's. By our own rule, the glass's valence edge passes over one filled level for every 20 anions, which in oxides usually puts it 0.2 to 0.7 eV under the highest, and with nitrogen can put it further. Its conduction edge passes over up to as many empty levels that are spread over fewer than ten atoms.", "run_times": ["r²SCAN and HSE06 on the channel's crystal in our DFT code (4 atoms): 11 s on 16 vCPUs (Intel Xeon).", "melt, quench and vibrations of the glass with PET-MAD, 6 runs (106 atoms): 1,789 to 2,173 s each on 4 vCPUs (AMD EPYC).", "r²SCAN relaxation of the glass in our DFT code, 6 runs (106 atoms): 152 to 330 s each on 16 vCPUs (AMD EPYC, Intel Xeon).", "levels of the glass in our DFT code, once with HSE06 and twice with dielectric-dependent PBE0, 6 runs (106 atoms): 190 to 588 s each on 16 vCPUs (AMD EPYC, Intel Xeon).", "melt and quench of the insulator on the channel with PET-MAD, 10 runs (291 atoms): 1,271 to 1,626 s each on 16 vCPUs (AMD EPYC).", "r²SCAN relaxation of the stack in our DFT code, 10 runs (381 atoms): 532 to 1,026 s each on 16 vCPUs (AMD EPYC, Intel Xeon)."]}